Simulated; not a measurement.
{"formula": "U4PdGa12", "space_group": "Im-3m", "property": "Bader charges", "method": {"name": "r²SCAN, with Bader's analysis of the density", "program": "our DFT code", "known_error": "In our tests on over 100 crystals, our DFT code's and VASP's mean charges of an element differed by 0.01 e in the median, and by about 0.3 e at most, in perchlorates, where our DFT code's match a calculation with all the electrons."}, "notes": ["Sites are numbered by element in the order of the structure's list, and are given only where an element's atoms differ by 0.05 e or more.", "A Bader charge is not an oxidation state: in a salt it's usually smaller, and in an alloy it also counts how the atoms share the space.", "Our own script averages the atoms' charges, and gives any maximum of the density on a bond between two like atoms of a non-metal or metalloid to those atoms.", "Electrons between the atoms, as in an electride, count as an atom's unless the density has a maximum there.", "The values leave out spin–orbit coupling.", "The remaining notes are on the crystal's structure and ground state.", "A partly filled 5f shell has several states in r²SCAN, and a calculation can end in one that is up to 0.1 eV per atom above the lowest, with another gap and another ranking of the magnetic orders. In our tests, r²SCAN's volumes for metals with moments on uranium ran from 4% too small to 7% too large.", "DFT can miss strong correlation in the 5f bands of uranium, so the real states at the Fermi level may be quite different.", "r²SCAN can give a metal moments that are too large, or that the real one lacks, and can choose the wrong order."], "caution": "The crystal's structure or ground state is in some doubt; see the notes after the results.", "structure": {"cell": {"a": 8.615}, "sites": [["U", "8c", 0.25, 0.25, 0.25], ["Pd", "2a", 0, 0, 0], ["Ga", "12d", 0.25, 0, 0.5], ["Ga", "12e", 0.2947, 0, 0]], "relaxed_in": "r²SCAN", "starting_structure": "a calculated one from the Materials Project"}, "values": {"mean_charges_e": {"U": 1.26, "Pd": -0.79, "Ga": -0.36}, "charges_of_unlike_sites_e": {"Ga1": -0.41, "Ga2": -0.3}, "mean_basin_volumes_Å3": {"U": 21.6, "Pd": 19.8, "Ga": 17.8}}, "ground_state": {"method": "r²SCAN", "program": "our DFT code", "energy_above_hull_meV_per_atom": 0, "magnetic_order": "antiferromagnetic"}, "notes_on_the_results": {"notes": ["The remaining notes are on the crystal's structure and ground state.", "The ground state's moments on uranium are the spins alone, without the orbital moments that spin–orbit coupling brings. The real moments on uranium, and their order, may be quite different, and in many such metals they vanish."]}, "run_times": {"this_property": ["Our DFT code, r²SCAN single point with Bader charges (34 atoms, 128 k-points, spin-polarised): 95 s on 16 vCPUs (AMD EPYC)."]}}